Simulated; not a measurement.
{"formula": "CdNiSnO4", "space_group": "Imma", "property": "orbital make-up of the electronic states", "method": {"name": "r²SCAN+U (U = 2.4 eV on Ni), with Löwdin's projections of the states", "program": "our DFT code", "known_error": "In our tests on eleven compounds of Cr to Ni, VASP's U, which acts on other orbitals than our DFT code's, gave the d states 1 to 9 points more of the valence edge, in one made the lowest empty state another band's, and moved the d states' centre up by up to 0.4 eV and the anion's p down by up to 0.6 in the five where those were compared, while another choice of orbitals often changes a share by 10 to 60% of itself."}, "notes": ["Our DFT code projects the states on free atoms' orbitals, made orthogonal by Löwdin's method, and our own script averages over energy, so counts and shares are approximate.", "A shell's centre is the mean energy of the middle 80% of its filled states, over all its element's atoms, and its marks are the means around their 10% and 90% points. Its count includes its share of the bonds, so a formally empty shell has one too.", "What a shell has below the lowest energy that is counted, as in the 2s bands of N, O and F, is left out, so its count can be short.", "In our tests against measurement (in arXiv:1505.05245 and arXiv:2007.11150), r²SCAN put the d states of Zn and Cd 1.6 to 3.2 eV too high.", "Energies are from the valence-band top, and states are counted down to −12 eV, or −17 for Cd 4d and Sn 5s. A shell may have gaps between its marks, so its centre is a mean and needn't be a level. Weight in a distant band can pull a mark far out, and the centre too.", "The U lowers the filled states of the shell that it acts on and raises the empty ones, so these figures depend on its size.", "The shares of the highest filled and the lowest empty state are means over any states that are degenerate with them. Those within 0.3 eV can differ, since a flatter band nearby can outweigh that state.", "These states are calculated without spin–orbit coupling, which would split Sn 5p.", "The remaining notes are on the crystal's structure and ground state.", "In our tests on oxides of divalent Mn or Ni, the gap in r²SCAN with a U was mostly too narrow, by up to 1.8 eV.", "r²SCAN+U can choose the wrong magnetic order, or give one to a crystal that really has none."], "caution": "Some of these results are doubtful; see the notes after them.", "structure": {"cell": {"a": 6.232, "b": 6.38, "c": 8.86}, "sites": [["Cd", "4e", 0, 0.25, 0.638], ["Ni", "4c", 0.25, 0.25, 0.25], ["Sn", "4a", 0, 0, 0], ["O", "8h", 0, 0.0332, 0.2287], ["O", "8i", 0.2196, 0.25, 0.0091]], "relaxed_in": "r²SCAN+U (U = 2.4 eV on Ni)", "starting_structure": "a calculated one from the Alexandria database"}, "values": {"filled_shells": {"Cd 4d": {"electrons_per_atom": 9.9, "centre_eV": -7.04, "lower_mark_eV": -7.6, "upper_mark_eV": -4.8}, "Ni 3d": {"electrons_per_atom": 8.2, "centre_eV": -2.66, "lower_mark_eV": -5.1, "upper_mark_eV": -1.1}, "Sn 5s": {"electrons_per_atom": 0.7, "centre_eV": -6.96, "lower_mark_eV": -7.9, "upper_mark_eV": -4.5}, "Sn 5p": {"electrons_per_atom": 0.9, "centre_eV": -4.54, "lower_mark_eV": -6.5, "upper_mark_eV": -2.5}, "O 2p": {"electrons_per_atom": 5.2, "centre_eV": -3.13, "lower_mark_eV": -6.3, "upper_mark_eV": -1.1}}, "shares_within_0.3_eV_of_the_valence_band_top_percent": {"O 2p": 73, "Ni 3d": 24, "Cd 4d": 1, "the rest": 2}, "shares_within_0.3_eV_of_the_conduction_band_bottom_percent": {"Sn 5s": 16, "O 2p": 12, "Ni 3d": 1, "Sn 5p": 1, "the rest": 71}, "shares_of_the_highest_filled_state_percent": {"O 2p": 74, "Ni 3d": 24, "Cd 4d": 1, "the rest": 1}, "shares_of_the_lowest_empty_state_percent": {"Sn 5s": 16, "O 2p": 7, "Ni 3d": 1, "the rest": 77}}, "ground_state": {"method": "r²SCAN+U", "program": "our DFT code", "energy_above_hull_meV_per_atom": 0, "magnetic_order": "antiferromagnetic"}, "notes_on_the_results": {"notes": ["The rest of the states lies in shells that aren't named, such as most elements' outer s, or in no orbital, as between the atoms. At the conduction-band bottom it is so large that the named shells are a poor description. Most metals' empty p shells aren't projected on, so their neighbours' counts and shares take in part of that weight."]}, "run_times": {"this_property": ["Our DFT code, r²SCAN+U single point with density of states (28 atoms, 48 k-points, 567-point k-mesh for the density of states, spin-polarised): 40 s on 16 vCPUs (AMD EPYC)."]}}